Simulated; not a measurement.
{"formula": "SnGe7", "space_group": "P-43m", "property": "a calculation that gave no result", "of": {"calculation": "a search for hops corrected by DFT", "settings": {"ion": "Ge", "by": "interstitial", "directions": 1}}, "method": {"name": "a search for hops corrected by DFT, for the crystal as relaxed in r²SCAN", "program": "UPET 0.3.1, and the DFT code"}, "notes": ["The remaining notes are on the crystal's structure and ground state.", "r²SCAN puts grey tin, the reference for Sn, about 0.1 eV per atom too far below white tin, the metal (against the real difference in Mehl et al., arXiv:2010.07168). So a metal's formation energy can be about 0.1 eV too high for each Sn atom, as our fit to measured intermetallics also finds, with a wide scatter. That changes its energy above the hull only where elemental Sn is a competing phase."], "caution": "The crystal's structure or ground state is in some doubt; see the notes after the results.", "structure": {"cell": {"a": 5.795}, "sites": [["Sn", "1a", 0, 0, 0], ["Ge", "3c", 0, 0.5, 0.5], ["Ge", "4e", 0.2584, 0.2584, 0.2584]], "relaxed_in": "r²SCAN", "starting_structure": "an ordered model of a disordered alloy, made by putting other elements into a structure from the Materials Project or the Crystallography Open Database and relaxing it with the learned potential PET-OMat"}, "ground_state": {"method": "r²SCAN", "program": "dft", "energy_above_hull_meV_per_atom": 35, "magnetic_order": "none"}, "notes_on_the_results": {"notes": ["No barrier is given for interstitial Ge, since DFT moves the atoms at the two ends of one hop by over a third of its length in all, so one end may have slid into the other. The search ran in the learned potential PET-MAD, in a supercell of 64 atoms that repeats every 11.6 Å, with the crystal's lattice held. The interstitial is neutral, since the crystal is a metal. As the potential relaxes it in this supercell, without DFT, the interstitial can rest in several forms. Form A is at (0.00, 0.00, 0.50), with 8 Ge at 2.67 to 2.95 Å and 2 Sn at 2.99 Å. Form B, which is 0.16 eV higher, is at (0.29, 0.29, 0.71), with 6 Ge at 2.61 to 2.72 Å and 1 Sn at 2.92 Å. Form C, which is 0.25 eV higher, is a pair of Ge atoms 2.40 Å apart that share one Ge2 site. Form D, which is 0.29 eV higher, is at (0.50, 0.50, 0.50), with 4 Ge at 2.54 Å. In r²SCAN, form C is the lowest, and form A is 0.35 eV higher. Energies are counted from the interstitial's lowest form, and the potential's values, in the same supercell, are in brackets. Those, and the lengths of the hops, come from structures that the potential relaxed and DFT didn't. The interstitial's hops calculated in r²SCAN are one from form C to form C, in which 2 atoms move together, by 0.88 and 0.88 Å, with its saddle at −0.01 eV (0.28); one from form C to form A, in which 2 atoms move together, by 0.90 and 0.87 Å, at 0.40 eV (0.28). For the form that is 0.35 eV higher, DFT's energy is that of a structure which the potential relaxed and DFT didn't. The potential's own energies, on structures that it relaxed and DFT didn't, give 0.28 eV in this supercell. Taken as they stand, DFT's give a path in all three directions at 0.41 eV above the saddle that has sunk lowest. That figure fails a check, so it may be far off, and doesn't count as a value. In the supercell the potential has 0.28 eV for the saddle that limits its own easiest path, and on the same structures, with no atom moved, a second potential, PET-OMat, has 0.37 eV.", "The remaining notes are on the crystal's structure and ground state.", "The ground state's bands, in r²SCAN, touch or overlap only slightly, and that functional can close a real gap."]}, "run_times": {"this_calculation": ["The learned potential PET-MAD, relaxations and nudged elastic bands for an interstitial's hops (65 atoms, at least 2 paths, minima and saddles relaxed again with 257 atoms): 1.9 min on 16 vCPUs (AMD EPYC).", "The learned potential PET-MAD, finite-difference Hessian to precondition DFT's steps, 4 runs (65 atoms): 61 to 64 s each on 4 vCPUs (AMD EPYC), summing to 4.2 min.", "r²SCAN single point, 14 runs (65 atoms, 32 k-points): 52 s to 2.4 min each on 16 vCPUs (AMD EPYC), summing to 27 min.", "Together these used 7.9 vCPU-hours."]}}